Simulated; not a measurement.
{"formula": "KReO4", "space_group": "I4_1/a", "property": "elastic stiffness", "method": {"name": "r²SCAN, from the stresses under strains of about 1% with the atoms relaxed, at 0 K", "program": "dft", "known_error": "In our tests of r²SCAN on semiconductors and insulators without moments, the bulk modulus was typically 6% from the measured one (167 crystals), and the shear modulus 4%, mostly too high (57)."}, "notes": ["The constants are the independent ones, in Voigt's notation, with x along a and y in the plane of a and b.", "The first three moduli are a polycrystal's, as Hill's means of Reuss's and Voigt's bounds, and they give the sound speeds and the Debye temperature. The hydrostatic bulk modulus is a single crystal's, in the limit of zero pressure. The minimum conductivity is Cahill's estimate of what vibrations alone would carry in the same solid fully disordered, at high temperature, and isn't the crystal's.", "An elastically stable crystal can still have unstable vibrations.", "The values leave out spin–orbit coupling.", "The remaining notes are on the crystal's structure and ground state.", "The gap in r²SCAN is typically 20 to 30% too narrow, by our tests."], "values": {"bulk_modulus_GPa": 25.5, "shear_modulus_GPa": 13.8, "young_modulus_GPa": 35.0, "poisson_ratio": 0.27, "elastically_stable": true, "elastic_constants_GPa": {"C11": 40.4, "C12": 18.5, "C13": 17.5, "C33": 41.4, "C44": 15.8, "C66": 16.4, "C16": -3.7}, "density_g_per_cm3": 4.73, "hydrostatic_bulk_modulus_GPa": 25.5, "bulk_modulus_bounds_GPa": [25.5, 25.5], "shear_modulus_bounds_GPa": [13.3, 14.2], "universal_anisotropy_index": 0.32, "bulk_over_shear_modulus": 1.85, "young_moduli_along_x_y_z_GPa": [27.7, 27.7, 31.0], "linear_compressibilities_along_x_y_z_per_TPa": [13.1, 13.1, 13.1], "longitudinal_sound_speed_km_per_s": 3.04, "transverse_sound_speed_km_per_s": 1.7, "mean_sound_speed_km_per_s": 1.9, "debye_temperature_K": 220, "minimum_lattice_thermal_conductivity_W_per_m_K": 0.54}, "measured": ["Measured: bulk modulus 18 GPa.", "Measured: density 4.68 g/cm³ (tetragonal)."], "structure": {"origin_choice": 2, "cell": {"a": 5.699, "c": 12.495}, "sites": [["K", "4a", 0, 0.25, 0.125], ["Re", "4b", 0, 0.25, 0.625], ["O", "16f", 0.1244, 0.0336, 0.7039]], "relaxed_in": "r²SCAN", "starting_structure": "a measured one from the Crystallography Open Database"}, "ground_state": {"method": "r²SCAN", "program": "dft", "energy_above_hull_meV_per_atom": 0, "magnetic_order": "none"}, "notes_on_the_results": {"notes": ["The remaining notes are on the crystal's structure and ground state.", "An estimate puts this formula's other structure higher. It rests on a stored DFT result in the DFT code's r²SCAN+rVV10, shifted by a fit to the scale of the DFT code's r²SCAN. Only the shift depends on a structure that a learned potential relaxed."]}, "run_times": {"this_property": ["r²SCAN relaxation in a fixed cell for the elastic constants, 5 runs (12 atoms, 5×5×5 k-mesh): from 7 s (2 steps) to 16 s (5 steps) on 16 vCPUs (AMD EPYC), summing to 61 s."]}}